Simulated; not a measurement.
{"formula": "La2Ni2Rh", "space_group": "Immm", "property": "Bader charges", "method": {"name": "r²SCAN, with Bader's analysis of the density", "program": "our DFT code", "known_error": "In our tests on over 100 crystals, our DFT code's and VASP's mean charges of an element differed by 0.01 e in the median, and by about 0.3 e at most, in perchlorates, where our DFT code's match a calculation with all the electrons."}, "notes": ["A Bader charge is not an oxidation state: in a salt it's usually smaller, and in an alloy it also counts how the atoms share the space.", "Our own script averages the atoms' charges, and gives any maximum of the density on a bond between two like atoms of a non-metal or metalloid to those atoms.", "Electrons between the atoms, as in an electride, count as an atom's unless the density has a maximum there."], "structure": {"cell": {"a": 4.661, "b": 4.921, "c": 8.523}, "sites": [["La", "4i", 0, 0, 0.3058], ["Ni", "4g", 0, 0.2452, 0], ["Rh", "2b", 0, 0.5, 0.5]], "relaxed_in": "r²SCAN", "starting_structure": "a calculated one from the Alexandria database"}, "values": {"mean_charges_e": {"La": 1.22, "Ni": -0.65, "Rh": -1.13}, "mean_basin_volumes_Å3": {"La": 21.5, "Ni": 16.3, "Rh": 22.2}}, "ground_state": {"method": "r²SCAN", "program": "our DFT code", "energy_above_hull_meV_per_atom": 51, "magnetic_order": "none"}, "run_times": {"this_property": ["Our DFT code, r²SCAN single point with Bader charges (5 atoms, 864 k-points): 24 s on 4 vCPUs (AMD EPYC)."]}}